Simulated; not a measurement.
{"formula": "C11H6Fe3N2O8S2", "space_group": "P-1", "property": "Mössbauer parameters", "of": {"nucleus": "57Fe"}, "method": {"name": "r²SCAN+rVV10", "program": "dft", "known_error": "In our tests its isomer shifts missed 37 measured ones by 0.07 mm/s on average, and its splittings were typically a quarter off, but far more in FeSi, FeP and FeSe and where d orbitals are nearly degenerate."}, "notes": ["The parameters are for atoms at rest. Velocities are for the γ ray of 14.41 keV. The splitting has the sign of eQVzz, for the excited level's tabulated quadrupole moment Q of +160 mb (Stone, IAEA, INDC(NDS)-0833, 2021). A site's number counts its element's sites in the structure's order.", "The isomer shift is against α-iron, at room temperature, from the density at the nucleus by a straight line that is fitted to the measured shifts of 37 sites.", "Where the asymmetry is near 1, the signs and Vzz's axis say little.", "The remaining notes are on the crystal's structure and ground state.", "In a crystal of molecules, the gap in r²SCAN+rVV10 was typically 35 to 45% narrower than by G₀W₀ in our tests."], "values": {"sites": {"Fe1": {"isomer_shift_mm_per_s": -0.21, "quadrupole_splitting_mm_per_s": 0.39, "Vzz_1e21_V_per_m2": 2.06, "asymmetry": 0.98}, "Fe2": {"isomer_shift_mm_per_s": -0.18, "quadrupole_splitting_mm_per_s": 0.67, "Vzz_1e21_V_per_m2": 4.04, "asymmetry": 0.12, "Vzz_axis": "at 69° to its shortest bond (to C)"}, "Fe3": {"isomer_shift_mm_per_s": -0.2, "quadrupole_splitting_mm_per_s": -0.52, "Vzz_1e21_V_per_m2": -2.95, "asymmetry": 0.62, "Vzz_axis": "towards a neighbouring C"}}, "mean_isomer_shift_mm_per_s": -0.2}, "structure": {"cell": {"a": 8.356, "b": 9.68, "c": 11.651, "alpha": 79.27, "beta": 73.14, "gamma": 68.09}, "sites": [["Fe", "2i", 0.0712, 0.2294, 0.2885], ["Fe", "2i", 0.111, 0.5751, 0.2112], ["Fe", "2i", 0.3482, 0.3094, 0.2019], ["C", "2i", 0.0848, 0.0903, 0.2021], ["C", "2i", 0.1401, 0.3296, 0.7469], ["C", "2i", 0.1411, 0.6854, 0.0733], ["C", "2i", 0.1321, 0.0979, 0.4101], ["C", "2i", 0.1476, 0.6892, 0.2947], ["C", "2i", 0.1605, 0.7002, 0.6593], ["C", "2i", 0.4298, 0.2524, 0.628], ["C", "2i", 0.4342, 0.2114, 0.7608], ["C", "2i", 0.4542, 0.4445, 0.1591], ["C", "2i", 0.4651, 0.2043, 0.0776], ["C", "2i", 0.4794, 0.183, 0.2957], ["O", "2i", 0.0892, 0.0012, 0.1479], ["O", "2i", 0.1598, 0.756, 0.983], ["O", "2i", 0.1686, 0.759, 0.3553], ["O", "2i", 0.1771, 0.0171, 0.489], ["O", "2i", 0.3119, 0.6476, 0.6262], ["O", "2i", 0.4359, 0.9035, 0.6443], ["O", "2i", 0.4522, 0.486, 0.872], ["O", "2i", 0.4584, 0.8661, 0.0029], ["N", "2i", 0.2388, 0.2991, 0.6359], ["N", "2i", 0.2481, 0.2858, 0.8212], ["H", "2i", 0.1884, 0.3381, 0.5623], ["H", "2i", 0.2051, 0.3015, 0.9099], ["H", "2i", 0.4725, 0.0908, 0.785], ["H", "2i", 0.478, 0.3456, 0.589], ["H", "2i", 0.5046, 0.159, 0.573], ["H", "2i", 0.5219, 0.253, 0.7862], ["S", "2i", 0.1065, 0.388, 0.1248], ["S", "2i", 0.1291, 0.3967, 0.365]], "relaxed_in": "r²SCAN+rVV10", "starting_structure": "a measured one from the Crystallography Open Database"}, "ground_state": {"method": "r²SCAN+rVV10", "program": "dft", "energy_above_hull_meV_per_atom": 284, "magnetic_order": "none"}, "notes_on_the_results": {"notes": ["At Fe1 the asymmetry is so near 1 that the quadrupole splitting and Vzz have no sign.", "By Löwdin's projections, Fe1's d orbitals hold 6.88 electrons, and dxy + dx²−y² − (dxz + dyz)/2 − dz² is −0.03, with z along the axis of Vzz; Fe2's d orbitals hold 6.86 electrons, and dxy + dx²−y² − (dxz + dyz)/2 − dz² is 0.00, with z along the axis of Vzz; Fe3's d orbitals hold 6.92 electrons, and dxy + dx²−y² − (dxz + dyz)/2 − dz² is −0.16, with z along the axis of Vzz. These counts move charge from anions to cations, so they compare only between sites with like neighbours, and to about 0.03 electron. A positive imbalance makes Vzz more positive, but uneven p orbitals, which aren't counted, often outweigh it.", "The remaining notes are on the crystal's structure and ground state.", "Its volume ends 9% smaller than in the measured structure from which it began. The calculation leaves out thermal and zero-point expansion."]}, "run_times": {"this_property": ["r²SCAN+rVV10 single point with electric field gradients (64 atoms, 60 k-points): 2.1 min on 16 vCPUs (Intel Xeon).", "r²SCAN+rVV10 single point (64 atoms, 60 k-points): 2.7 min on 16 vCPUs (Intel Xeon).", "Together these used 77 vCPU-minutes."]}}